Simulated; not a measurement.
{"formula": "Mg3Ag7In2", "space_group": "I4/mmm", "property": "Bader charges", "method": {"name": "r²SCAN, with Bader's analysis of the density", "program": "our DFT code", "known_error": "In our tests on over 100 crystals, our DFT code's and VASP's mean charges of an element differed by 0.01 e in the median, and by about 0.3 e at most, in perchlorates, where our DFT code's match a calculation with all the electrons."}, "notes": ["Sites are numbered by element in the order of the structure's list, and are given only where an element's atoms differ by 0.05 e or more.", "A Bader charge is not an oxidation state: in a salt it's usually smaller, and in an alloy it also counts how the atoms share the space.", "Our own script averages the atoms' charges, and gives any maximum of the density on a bond between two like atoms of a non-metal or metalloid to those atoms.", "Electrons between the atoms, as in an electride, count as an atom's unless the density has a maximum there."], "values": {"mean_charges_e": {"Mg": 1.58, "Ag": -0.69, "In": 0.05}, "charges_of_unlike_sites_e": {"Ag1": -0.3, "Ag2": -0.79, "Ag3": -0.74}, "mean_basin_volumes_Å3": {"Mg": 6.3, "Ag": 22.7, "In": 21.2}}, "structure": {"cell": {"a": 4.732, "c": 19.647}, "sites": [["Mg", "2a", 0, 0, 0], ["Mg", "4e", 0, 0, 0.3374], ["Ag", "2b", 0, 0, 0.5], ["Ag", "4d", 0, 0.5, 0.25], ["Ag", "8g", 0, 0.5, 0.0805], ["In", "4e", 0, 0, 0.1656]], "relaxed_in": "r²SCAN", "starting_structure": "a calculated one from the Alexandria database"}, "ground_state": {"method": "r²SCAN", "program": "our DFT code", "energy_above_hull_meV_per_atom": 1, "magnetic_order": "none"}, "run_times": {"this_property": ["Our DFT code, r²SCAN single point with Bader charges (12 atoms, 512 k-points): 35 s on 4 vCPUs (AMD EPYC)."]}}